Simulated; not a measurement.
{"property": "core-level binding energies and their shifts (XPS)", "surface": "bare RuAl(110)", "species": "Ru(chd)(CO)3 (tricarbonyl(1,3-cyclohexadiene)ruthenium), adsorbed whole. 3 of its C are each bonded to 1 Al and 2 Ru of the surface; its Ru is bonded to 2 Al of the surface; 3 of its O are each bonded to 1 Ru of the surface.", "structure_from": "r²SCAN+rVV10 in our DFT code relaxed it, after a search with a learned potential. It's the lowest structure found in which the adsorbate stays whole, and its reactions, which may lead lower, weren't searched for. In that functional it lies at -4.47 eV from the clean slab and the free adsorbate.", "series": ["Core levels after adsorption of compounds of Ru on bare RuAl(110), changing the ligands"], "slab": "The slab was cut from the bulk crystal, with 4 atomic layers. The lowest 2 are held at the bulk's places. Here its cell has 33 Ru, 32 Al, 9 C, 8 H and 3 O in all, on 1.00 nm², which makes 1.00 of the added species per nm².", "definition": "A binding energy is the energy that takes one electron out of that atom's core shell, with the other electrons relaxed and the nuclei held, as in the main line of an X-ray photoelectron spectrum (XPS). It counts from the Fermi level. For a shift from a gas, the clean face's work function is added. A shift is this line less the other, so that a positive one is a higher binding energy. Its initial-state part is the change in the depth of the shell's Kohn–Sham level without a hole, and its final-state part is the rest, which is negative where the hole is better screened. Satellites, multiplets and vibrations are left out.", "method": "Plane-wave PAW DFT in VASP 6.6.1, in r²SCAN, RPBE and PBEsol, all on that one structure, with a cutoff of 450 eV, real-space projectors, Gaussian smearing of 0.15 eV, a Γ-centred 3×3 mesh, and the Coulomb kernel cut off across the vacuum. The PAW files are Ru, Al_GW, C, H and O. Each energy is the difference of two self-consistent total energies, with and without the hole (ΔSCF). The hole is spherical and has no spin, and the rest of the core is frozen. The runs have no spin. The electron goes to the Fermi level. Our own classical correction, for a charge and its mirror image with the calculated dipole, takes out the repulsion of the hole's periodic images. Charges are Bader's, from critic2, and count the hole's own. They're only a rough guide to a shift, since a hole makes its atom's basin swell, and the border between two atoms of one element moves easily. So a species' gain of Bader electrons overstates what the hole draws from the slab, most of all where its atom is bonded to the surface. A bond here is a distance within about 0.4 Å of the sum of two covalent radii.", "scale": "The calculation gives only differences, so each functional is made to match one measured line of each element, which no shift depends on: Ru 3d5/2 at 280 eV from the Fermi level in ruthenium (as given by the X-Ray Data Booklet); O 1s at 539.9 eV in H2O gas (as given by Ozaki et al., 2016); C 1s at 290.84 eV in CH4 gas (as given by Wang and Chong, 2025); Al 2p3/2 at 72.7 eV from the Fermi level in aluminium (as given by Preobrajenski et al., 2021).", "known_errors": "Our lab check was on faces of metals, clean and with atoms or small molecules. r²SCAN missed 19 measured shifts of the substrate's own top atoms by 0.07 eV on average, or 20% of their mean size (RPBE by 0.06 eV and PBEsol by 0.06 eV), and by 0.1 at most, and had the right sign in 15 of the 15 of 0.2 eV or more. It missed 34 binding energies by 0.20 eV on average, or 0.05% (RPBE by 0.26 eV and PBEsol by 0.27 eV), and by 0.7 at most. In a change of those from one species or surface to another it missed by 0.29 eV, or 23% of the changes' mean size. That met our own marks. It had no case like this one, with such a species on this sort of substrate, so these values' errors may be larger. A transition metal's own line in a compound is less sure: r²SCAN missed 6 measured shifts of Ti, Cr, Fe and Co between gases by 0.45 eV on average, or 18% (HSE06 by 0.30 eV). The scale of Ru and Al is set in a metallic crystal, and carries over to other materials less well. On such scales r²SCAN's binding energies of gases were off from measurements by -0.1 to +0.1 eV for Sn, -1.2 to -0.3 eV for Ti, -1.1 to -0.3 eV for Cr, +0.3 to +0.4 eV for Fe and +0.2 to +0.9 eV for Co (at most 0.3%), and no other element was tested. A distance between such a line and another element's has that error too, and shifts between like compounds should be surer. On the molecules by which we chose the PAW files, r²SCAN's shifts differed on average from those of all-electron PySCF, whose whole core relaxes, by 0.34 eV for Ru (5%; 3 molecules; 0.07 eV in the final-state part alone), 0.03 eV for O (2%; 8 molecules; 0.05 eV in the final-state part alone), 0.05 eV for C (1%; 10 molecules; 0.03 eV in the final-state part alone) and 0.15 eV for Al (6%; 6 molecules; 0.09 eV in the final-state part alone). In tests on Al, Cu or Ru, a line moved by 0.02 eV on average and 0.07 at most with the holes twice as far apart, at the same coverage (6 holes, in PBEsol); by 0.01 eV on average and 0.02 at most with a finer k-mesh (6 holes, in PBEsol); by 0.04 eV on average and 0.14 at most with a cutoff of 600 eV and exact projectors (6 holes, in r²SCAN). At the top of a tall species the holes' distance moved one by 0.11 eV. No thicker slab of a metal was tested. No shift of a surface species from a free molecule was checked against measurements, and such a one also has the error of the face's vacuum level. The lines are for this coverage, and include the field of the species in the other cells. In three PBEsol tests outside metals, a quarter of the coverage moved a line by 0.14 to 0.37 eV, or 14 to 27% of the species' change to the vacuum level. A line also depends on its structure: bonds 0.02 Å shorter moved one molecule's Hf 4f by 0.22 eV.", "not_calculated": "The lines of 1 further sort of atom in or beside the species.", "substrate": {"about": "Its own lines are of a hole in a supercell of 128 atoms of the bulk crystal, at the slab's calculated lattice. The scales' crystals have lattices of their own, so even a pure metal's line can differ a little from the one that sets its scale.", "binding_energy_eV": {"Ru 3d5/2": {"r²SCAN": 278.67, "RPBE": 278.71, "PBEsol": 278.68}, "Al 2p3/2": {"r²SCAN": 71.62, "RPBE": 71.71, "PBEsol": 71.67}}, "clean_face's_work_function_eV": {"r²SCAN": 4.75, "RPBE": 4.58, "PBEsol": 4.8}, "work_function_with_the_species_in_r²SCAN_eV": 4.26}, "lines": [{"line": "Ru 3d5/2", "atom": "Ru1", "which_is": "Ru in Ru(chd)(CO)3, bonded to 7 C, and to 2 Al of the surface", "atoms_like_it_with_itself": 1, "bond_lengths_ang": {"C": "2.05 to 2.35", "surface Al": [2.64, 2.67]}, "height_over_the_clean_face's_outermost_heavy_atom_ang": 2.1, "binding_energy_eV": {"r²SCAN": 280.28, "RPBE": 280.28, "PBEsol": 280.22}, "shifts": [{"from": "the substrate's own line", "eV": {"r²SCAN": 1.61, "RPBE": 1.57, "PBEsol": 1.54}, "initial-state_part_in_r²SCAN_eV": 1.37, "final-state_part_in_r²SCAN_eV": 0.24}, {"from": "free Ru(chd)(CO)3's Ru bonded to 7 C", "eV": {"r²SCAN": -2.39, "RPBE": -2.36, "PBEsol": -2.21}, "initial-state_part_in_r²SCAN_eV": 0.08, "final-state_part_in_r²SCAN_eV": -2.47}], "in_r²SCAN": {"bader_charge_without_and_with_the_hole_e": [0.25, -0.03], "species'_gain_of_bader_electrons_with_the_hole": 0.91, "correction_for_the_hole's_images_already_included_eV": -0.01}}, {"line": "O 1s", "atom": "O2", "which_is": "O in Ru(chd)(CO)3, bonded to C, and to Ru of the surface", "atoms_like_it_with_itself": 3, "bond_lengths_ang": {"C": [1.24], "surface Ru": [2.23]}, "height_over_the_clean_face's_outermost_heavy_atom_ang": 2.2, "binding_energy_eV": {"r²SCAN": 530.91, "RPBE": 530.94, "PBEsol": 531.1}, "shifts": [{"from": "free Ru(chd)(CO)3's O bonded to C", "eV": {"r²SCAN": -3.52, "RPBE": -3.48, "PBEsol": -3.3}, "initial-state_part_in_r²SCAN_eV": -0.49, "final-state_part_in_r²SCAN_eV": -3.03}], "in_r²SCAN": {"bader_charge_without_and_with_the_hole_e": [-1.14, -0.76], "species'_gain_of_bader_electrons_with_the_hole": 0.89, "range_of_the_like_atoms'_initial-state_shifts_from_this_one_eV": [-0.01, 0.06], "correction_for_the_hole's_images_already_included_eV": 0.0}}, {"line": "C 1s", "atom": "C3", "which_is": "C in Ru(chd)(CO)3, bonded to O and Ru, and to 2 Ru and Al of the surface", "atoms_like_it_with_itself": 3, "bond_lengths_ang": {"O": [1.23], "Ru": [2.05], "surface Ru": [2.17, 2.17], "surface Al": [2.25]}, "height_over_the_clean_face's_outermost_heavy_atom_ang": 1.6, "binding_energy_eV": {"r²SCAN": 285.42, "RPBE": 285.42, "PBEsol": 285.63}, "shifts": [{"from": "free Ru(chd)(CO)3's C bonded to O and Ru", "eV": {"r²SCAN": -2.88, "RPBE": -2.73, "PBEsol": -2.61}, "initial-state_part_in_r²SCAN_eV": 0.23, "final-state_part_in_r²SCAN_eV": -3.11}], "in_r²SCAN": {"bader_charge_without_and_with_the_hole_e": [0.34, -0.33], "species'_gain_of_bader_electrons_with_the_hole": 1.05, "range_of_the_like_atoms'_initial-state_shifts_from_this_one_eV": [-0.06, 0.0], "correction_for_the_hole's_images_already_included_eV": 0.0}}, {"line": "C 1s", "atom": "C4", "which_is": "C in Ru(chd)(CO)3, bonded to H, 2 C and Ru", "atoms_like_it_with_itself": 4, "bond_lengths_ang": {"H": [1.09], "C": [1.41, 1.5], "Ru": [2.35]}, "height_over_the_clean_face's_outermost_heavy_atom_ang": 3.5, "binding_energy_eV": {"r²SCAN": 283.8, "RPBE": 283.85, "PBEsol": 283.98}, "shifts": [{"from": "free Ru(chd)(CO)3's C bonded to H, 2 C and Ru (the one at 290.13 eV in r²SCAN, 1.43, 1.51 and 2.22 Å from its heavy neighbours)", "eV": {"r²SCAN": -1.59, "RPBE": -1.63, "PBEsol": -1.52}, "initial-state_part_in_r²SCAN_eV": 0.59, "final-state_part_in_r²SCAN_eV": -2.18}], "in_r²SCAN": {"bader_charge_without_and_with_the_hole_e": [-0.14, -1.17], "species'_gain_of_bader_electrons_with_the_hole": 0.79, "range_of_the_like_atoms'_initial-state_shifts_from_this_one_eV": [0.0, 0.27], "correction_for_the_hole's_images_already_included_eV": -0.03}}, {"line": "C 1s", "atom": "C5", "which_is": "C in Ru(chd)(CO)3, bonded to 2 H and 2 C", "atoms_like_it_with_itself": 2, "bond_lengths_ang": {"H": [1.09, 1.1], "C": [1.51, 1.53]}, "height_over_the_clean_face's_outermost_heavy_atom_ang": 4.7, "doubt": "The hole draws much of an electron from the slab, although it lies over 4 Å above the surface. That state may be weak in a spectrum, whose main line would then lie higher.", "binding_energy_eV": {"r²SCAN": 284.6, "RPBE": 284.68, "PBEsol": 284.69}, "shifts": [{"from": "free Ru(chd)(CO)3's C bonded to 2 H and 2 C", "eV": {"r²SCAN": -1.25, "RPBE": -1.27, "PBEsol": -1.17}, "initial-state_part_in_r²SCAN_eV": 0.31, "final-state_part_in_r²SCAN_eV": -1.56}], "in_r²SCAN": {"bader_charge_without_and_with_the_hole_e": [0.02, -1.09], "species'_gain_of_bader_electrons_with_the_hole": 0.78, "correction_for_the_hole's_images_already_included_eV": -0.17}}, {"line": "Al 2p3/2", "atom": "Al6", "which_is": "surface Al bonded to 6 Ru and 3 Al, and to 2 C and Ru of the species", "atoms_like_it_with_itself": 1, "bond_lengths_ang": {"Ru": [2.47, 2.49, 2.54, 2.58, 2.61, 2.64], "Al": [2.89, 2.9, 2.93], "species C": [2.25, 2.3], "species Ru": [2.67]}, "height_over_the_clean_face's_outermost_heavy_atom_ang": -0.1, "binding_energy_eV": {"r²SCAN": 72.4, "RPBE": 72.45, "PBEsol": 72.41}, "shifts": [{"from": "the substrate's own line", "eV": {"r²SCAN": 0.78, "RPBE": 0.74, "PBEsol": 0.74}, "initial-state_part_in_r²SCAN_eV": 0.77, "final-state_part_in_r²SCAN_eV": 0.01}], "in_r²SCAN": {"bader_charge_without_and_with_the_hole_e": [2.07, 0.82], "correction_for_the_hole's_images_already_included_eV": 0.0}}, {"line": "Ru 3d5/2", "atom": "Ru7", "which_is": "surface Ru bonded to 6 Al and 4 Ru, and to O and C of the species", "atoms_like_it_with_itself": 3, "bond_lengths_ang": {"Al": [2.57, 2.59, 2.6, 2.61, 2.61, 2.66], "Ru": [2.92, 3.02, 3.03, 3.04], "species O": [2.19], "species C": [2.2]}, "height_over_the_clean_face's_outermost_heavy_atom_ang": 0.1, "binding_energy_eV": {"r²SCAN": 278.94, "RPBE": 278.97, "PBEsol": 278.95}, "shifts": [{"from": "the substrate's own line", "eV": {"r²SCAN": 0.28, "RPBE": 0.26, "PBEsol": 0.27}, "initial-state_part_in_r²SCAN_eV": 0.34, "final-state_part_in_r²SCAN_eV": -0.06}], "in_r²SCAN": {"bader_charge_without_and_with_the_hole_e": [-1.4, -1.3], "range_of_the_like_atoms'_initial-state_shifts_from_this_one_eV": [-0.03, 0.03], "correction_for_the_hole's_images_already_included_eV": 0.0}}, {"line": "Ru 3d5/2", "atom": "Ru8", "which_is": "surface Ru bonded to 6 Al and 4 Ru, and to 2 C of the species", "atoms_like_it_with_itself": 1, "bond_lengths_ang": {"Al": [2.59, 2.59, 2.64, 2.72, 2.72, 2.74], "Ru": [2.92, 2.92, 3.09, 3.12], "species C": [2.05, 2.17]}, "height_over_the_clean_face's_outermost_heavy_atom_ang": 0.2, "binding_energy_eV": {"r²SCAN": 279.25, "RPBE": 279.27, "PBEsol": 279.24}, "shifts": [{"from": "the substrate's own line", "eV": {"r²SCAN": 0.58, "RPBE": 0.56, "PBEsol": 0.56}, "initial-state_part_in_r²SCAN_eV": 0.5, "final-state_part_in_r²SCAN_eV": 0.08}], "in_r²SCAN": {"bader_charge_without_and_with_the_hole_e": [-1.0, -0.99], "correction_for_the_hole's_images_already_included_eV": 0.0}}, {"line": "Al 2p3/2", "atom": "Al9", "which_is": "surface Al bonded to 6 Ru and 3 Al, and to C and Ru of the species", "atoms_like_it_with_itself": 1, "bond_lengths_ang": {"Ru": [2.5, 2.52, 2.56, 2.57, 2.61, 2.72], "Al": [2.91, 2.92, 3.01], "species C": [2.31], "species Ru": [2.64]}, "height_over_the_clean_face's_outermost_heavy_atom_ang": 0.0, "binding_energy_eV": {"r²SCAN": 72.05, "RPBE": 72.13, "PBEsol": 72.11}, "shifts": [{"from": "the substrate's own line", "eV": {"r²SCAN": 0.43, "RPBE": 0.42, "PBEsol": 0.44}, "initial-state_part_in_r²SCAN_eV": 0.5, "final-state_part_in_r²SCAN_eV": -0.07}], "in_r²SCAN": {"bader_charge_without_and_with_the_hole_e": [1.92, 0.54], "correction_for_the_hole's_images_already_included_eV": 0.0}}], "agreement_of_the_functionals": {"shifts_whose_sign_they_agree_on": 10, "shifts_whose_sign_they_disagree_on": 0, "their_mean_span": "0.11 eV, or 7% of the shifts' mean size"}, "clean_face's_top_atoms'_binding_energies_in_r²SCAN_eV": ["Ru bonded to 6 Al and 4 Ru, 0.0 Å deep: 278.53", "Al bonded to 6 Ru and 4 Al, 0.0 Å deep: 71.71", "Al bonded to 8 Ru and 6 Al, 2.1 Å deep: 71.68", "Ru bonded to 8 Al and 6 Ru, 2.1 Å deep: 278.81"], "structure": {"about": "In Å, with z along the outward normal. The atoms with lines are numbered, and the rest of the species and the slab's nearest atoms follow.", "cell_ang": [[11.907, 0.0, 0.0], [-5.954, 8.42, 0.0], [0.0, 0.0, 23.0]], "atoms": ["Ru1 0.00 0.00 0.00", "O2 -2.23 2.15 0.09", "C3 -1.47 -1.34 -0.47", "C4 1.57 1.07 1.38", "C5 1.32 -1.10 2.62", "Al6 -1.50 0.10 -2.20", "Ru7 2.94 -2.01 -2.01", "Ru8 0.03 -2.03 -1.89", "Al9 1.56 0.21 -2.12", "C 2.28 0.01 2.17", "C 0.24 1.42 1.68", "C -0.65 0.36 2.02", "C -0.05 -0.93 2.02", "H 1.20 -1.08 3.71", "H 1.73 -2.08 2.37", "H 2.75 0.50 3.03", "H 3.10 -0.40 1.58", "H 2.19 1.85 0.94", "H -0.14 2.43 1.53", "H -1.71 0.53 2.15", "H -0.72 -1.78 2.10", "C 1.44 -1.45 -0.51", "O 2.36 -2.01 0.10", "C -1.28 1.73 -0.58", "O -2.35 -1.91 0.18", "Ru -0.01 2.23 -1.98", "Ru -2.89 -2.01 -1.98", "Ru -2.95 2.23 -2.02", "Ru -2.95 0.12 -4.20", "Ru 0.03 0.11 -4.16", "Ru 2.99 2.26 -2.10", "Ru 2.99 0.10 -4.19", "Al 4.50 -4.05 -2.14", "Al 1.51 -2.00 -4.17", "Al 1.48 -4.15 -2.14", "Al -1.43 -4.15 -2.13", "Al 4.47 0.11 -2.11", "Al 4.49 -1.99 -4.17", "Al -1.47 -2.00 -4.18", "Al -1.46 2.23 -4.17", "Al 1.53 2.23 -4.21", "Al -4.43 0.10 -2.12", "Ru 3.00 -4.10 -4.19", "Ru 5.98 -1.98 -2.10", "Ru 0.02 -4.08 -4.19"]}, "run_times": ["the ground state of a slab in VASP, in PBEsol and then RPBE and then r²SCAN (85 atoms): 990 s on 16 vCPUs (Intel Xeon).", "a core hole of a slab in VASP, in PBEsol and then RPBE and then r²SCAN, 9 runs (85 atoms): 813 to 2,680 s each on 16 vCPUs (AMD EPYC, Intel Xeon)."]}